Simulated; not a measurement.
{"property": "core-level binding energies and their shifts (XPS)", "surface": "fluorinated monoclinic HfO₂(001), with 7.6 bridging F per nm²", "species": "SiH3(NSi2H6) (trisilylamine), after a reaction on the surface. It is split into H6NSi2 (bonded to the surface's Hf) and SiH3 (bonded to the surface's O). Within the adsorbate 1 Si–N bond opened.", "structure_from": "r²SCAN+rVV10 in our DFT code relaxed it, after a search with a learned potential. That search was for the whole adsorbate and met this product on the way, so other products may lie lower, and the barrier to it wasn't calculated. In that functional it lies at -1.29 eV from the clean slab and the free adsorbate.", "series": ["Core levels of the products of the adsorption of the monoaminosilanes on fluorinated monoclinic HfO₂(001), with 7.6 bridging F per nm², changing the amino group", "Core levels of the products of the adsorption of SiH3(NSi2H6) on monoclinic HfO₂(001), changing how the surface is ended"], "slab": "The slab was cut from the bulk crystal, with 4 trilayers, of which the lowest is held. Water was split on it, at places that were sought with the learned potential PET-MAD and ranked in r²SCAN+rVV10, and each OH was then replaced by F. Its back has the same ending, which is held too. Here its cell has 16 F, 56 O, 32 Hf, 3 Si, 9 H and N in all, on 1.06 nm², which makes 0.95 of the added species per nm². A form in which half of the F have changed places with O is lower by about 0.01 eV for each F. The clean face is metastable, as a rearranged form of a slab of 104 atoms lies about 0.2 eV lower in r²SCAN+rVV10.", "definition": "A binding energy is the energy that takes one electron out of that atom's core shell, with the other electrons relaxed and the nuclei held, as in the main line of an X-ray photoelectron spectrum (XPS). It counts from the clean face's vacuum level, with the substrate's own lines held where they are on the clean face, as spectra are aligned in practice. A measured spectrum counts from the sample's Fermi level, and so lies several eV lower, so it's the distances between the lines here, the substrate's included, that compare with one. A shift is this line less the other, so that a positive one is a higher binding energy. Its initial-state part is the change in the depth of the shell's Kohn–Sham level without a hole, and its final-state part is the rest, which is negative where the hole is better screened. Satellites, multiplets and vibrations are left out.", "method": "Plane-wave PAW DFT in VASP 6.6.1, in r²SCAN, HSE06 and PBEsol, all on that one structure, with a cutoff of 450 eV, real-space projectors, Gaussian smearing of 0.05 eV, the Γ point, and the Coulomb kernel cut off across the vacuum. The PAW files are F, O, Hf_sv_GW, Si_GW, H and N_GW. Each energy is the difference of two self-consistent total energies, with and without the hole (ΔSCF). The hole is spherical and has no spin, and the rest of the core is frozen. The runs have no spin. The electron leaves the slab. Our own classical correction turns the thin slab, with a hole in every cell, into a thick solid with one hole. It treats the hole as a charge in a layered dielectric (after Komsa and Pasquarello, Phys. Rev. Lett. 110, 095505, 2013), whose permittivity is the slab's own answer to a field in r²SCAN. With a hole the bands' fillings are held, with few or no empty bands, so VASP's warnings of too few bands and of their order are expected. The energy is minimised until a step gains under 3 meV, or for at most 16 steps (twice, if those still gain over 30), in PBEsol from the ground state's orbitals, and then in each other functional from the last one's. That aims at the state which grows out of the ground state, though where the hole pulls an empty level down, electrons can drift into it. Charges are Bader's, from critic2, and count the hole's own. They're only a rough guide to a shift, since a hole makes its atom's basin swell, and the border between two atoms of one element moves easily. So a species' gain of Bader electrons overstates what the hole draws from the slab, most of all where its atom is bonded to the surface. A bond here is a distance within about 0.4 Å of the sum of two covalent radii. For H that is 0.3 Å, so a line's fragment may be named without an H that bridges to the surface.", "scale": "The calculation gives only differences, so each functional is made to match one measured line of each element, which no shift depends on: Si 2p3/2 at 107.1 eV in SiH4 gas (our estimate from the 107.3 eV that Ozaki et al., 2016 give for Si 2p, which we take for the doublet's centre); N 1s at 405.52 eV in NH3 gas (as given by Jana and Herbert, 2023); Hf 4f7/2 at 14.2 eV from the Fermi level in hafnium (as given by the X-Ray Data Booklet), with HSE06 made to match r²SCAN on HfCl4 gas instead; O 1s at 539.9 eV in H2O gas (as given by Ozaki et al., 2016). ", "known_errors": "Our lab check was on OH, water and small molecules on oxides, half of them on TiO₂. r²SCAN missed 14 measured shifts between two lines of one element in one sample by 0.30 eV on average, or 11% of their mean size (HSE06 by 0.31 eV and PBEsol by 0.29 eV), and by 1.1 at most, and had the right sign in 14 of the 14 of 0.2 eV or more. It missed 4 distances between lines of unlike elements by 0.34 eV on average, or 0.16% (HSE06 by 0.26 eV and PBEsol by 0.53 eV), and by 0.5 at most. That met our own marks. It had no case like this one, with such a species on this sort of substrate, so these values' errors may be larger. A transition metal's own line in a compound is less sure: r²SCAN missed 6 measured shifts of Ti, Cr, Fe and Co between gases by 0.45 eV on average, or 18% (HSE06 by 0.30 eV). The scale of Hf is set in a metallic crystal, and carries over to other materials less well. On such scales r²SCAN's binding energies of gases were off from measurements by -0.1 to +0.1 eV for Sn, -1.2 to -0.3 eV for Ti, -1.1 to -0.3 eV for Cr, +0.3 to +0.4 eV for Fe and +0.2 to +0.9 eV for Co (at most 0.3%), and no other element was tested. A distance between such a line and another element's has that error too, and shifts between like compounds should be surer. On the molecules by which we chose the PAW files, r²SCAN's shifts differed on average from those of all-electron PySCF, whose whole core relaxes, by 0.18 eV for Si (7%; 6 molecules; 0.11 eV in the final-state part alone), 0.04 eV for N (1%; 8 molecules; 0.02 eV in the final-state part alone), 0.04 eV for Hf (2%; 3 molecules; 0.25 eV in the final-state part alone) and 0.03 eV for O (2%; 8 molecules; 0.05 eV in the final-state part alone). In tests on a few insulators and semiconductors, a line moved by 0.03 eV on average and 0.16 at most with the holes twice as far apart, at the same coverage (21 holes, in PBEsol); by 0.03 eV on average and 0.10 at most with a thicker slab (9 holes, in PBEsol); by 0.01 eV on average and 0.08 at most with a finer k-mesh (15 holes, in PBEsol); by 0.03 eV on average and 0.13 at most with a cutoff of 600 eV and exact projectors (9 holes, in r²SCAN). Between our thin slabs of one compound, the distance of the substrate's own lines from each other varies by up to about 0.4 eV (0.7 in SrTiO₃). No shift of a surface species from a free molecule was checked against measurements, and such a one also has the error of the face's vacuum level. The lines are for this coverage, and include the field of the species in the other cells. In three PBEsol tests outside metals, a quarter of the coverage moved a line by 0.14 to 0.37 eV, or 14 to 27% of the species' change to the vacuum level. A line also depends on its structure: bonds 0.02 Å shorter moved one molecule's Hf 4f by 0.22 eV.", "substrate": {"about": "Its own lines are of a hole on one atom near the clean slab's middle, which is only 5 Å under its outermost atoms, moved by their initial-state shifts to the mean of that element's atoms there.", "binding_energy_eV": {"Hf 4f7/2": {"r²SCAN": 22.56, "HSE06": 22.59, "PBEsol": 22.15}, "O 1s": {"r²SCAN": 536.44, "HSE06": 536.48, "PBEsol": 536.52}}, "standard_deviation_of_those_atoms'_levels_in_r²SCAN_eV": {"Hf": 0.04, "O": 0.17}, "electronic_permittivity_in_the_slab's_middle_in_r²SCAN": 4.3, "change_of_the_vacuum_level_from_the_clean_face's_in_r²SCAN_eV": -0.36}, "lines": [{"line": "Si 2p3/2", "atom": "Si1", "which_is": "Si in SiH3, bonded to 3 H, and to O of the surface", "atoms_like_it_with_itself": 1, "bond_lengths_ang": {"H": [1.47, 1.48, 1.51], "surface O": [1.66]}, "height_over_the_clean_face's_outermost_heavy_atom_ang": 1.3, "binding_energy_eV": {"r²SCAN": 107.4, "HSE06": 107.48, "PBEsol": 107.25}, "shifts": [{"from": "free SiH3(NSi2H6)'s Si bonded to 3 H and N", "eV": {"r²SCAN": 0.24, "HSE06": 0.33, "PBEsol": 0.15}, "initial-state_part_in_r²SCAN_eV": 1.35, "final-state_part_in_r²SCAN_eV": -1.11}], "in_r²SCAN": {"bader_charge_without_and_with_the_hole_e": [2.77, 2.15], "species'_gain_of_bader_electrons_with_the_hole": 0.29, "correction_for_the_hole's_images_already_included_eV": 3.27}}, {"line": "N 1s", "atom": "N2", "which_is": "N in H6NSi2, bonded to 2 Si, and to Hf of the surface", "atoms_like_it_with_itself": 1, "bond_lengths_ang": {"Si": [1.71, 1.73], "surface Hf": [2.1]}, "height_over_the_clean_face's_outermost_heavy_atom_ang": 1.0, "binding_energy_eV": {"r²SCAN": 402.3, "HSE06": 402.36, "PBEsol": 402.46}, "shifts": [{"from": "free SiH3(NSi2H6)'s N bonded to 3 Si", "eV": {"r²SCAN": -1.57, "HSE06": -1.51, "PBEsol": -1.55}, "initial-state_part_in_r²SCAN_eV": -0.09, "final-state_part_in_r²SCAN_eV": -1.48}], "in_r²SCAN": {"bader_charge_without_and_with_the_hole_e": [-2.11, -1.62], "species'_gain_of_bader_electrons_with_the_hole": 0.26, "correction_for_the_hole's_images_already_included_eV": 3.27}}, {"line": "Si 2p3/2", "atom": "Si3", "which_is": "Si in H6NSi2, bonded to 3 H and N", "atoms_like_it_with_itself": 2, "bond_lengths_ang": {"H": [1.48, 1.49, 1.5], "N": [1.73]}, "height_over_the_clean_face's_outermost_heavy_atom_ang": 1.8, "binding_energy_eV": {"r²SCAN": 106.22, "HSE06": 106.27, "PBEsol": 106.15}, "shifts": [{"from": "free SiH3(NSi2H6)'s Si bonded to 3 H and N", "eV": {"r²SCAN": -0.94, "HSE06": -0.88, "PBEsol": -0.96}, "initial-state_part_in_r²SCAN_eV": 0.29, "final-state_part_in_r²SCAN_eV": -1.23}], "in_r²SCAN": {"bader_charge_without_and_with_the_hole_e": [2.73, 2.1], "species'_gain_of_bader_electrons_with_the_hole": 0.18, "correction_for_the_hole's_images_already_included_eV": 3.38}}, {"line": "Hf 4f7/2", "atom": "Hf4", "which_is": "surface Hf bonded to 4 O and 2 F, and to N of the species", "atoms_like_it_with_itself": 1, "bond_lengths_ang": {"O": [2.04, 2.16, 2.19, 2.35], "F": [2.08, 2.12], "species N": [2.1]}, "height_over_the_clean_face's_outermost_heavy_atom_ang": -0.9, "binding_energy_eV": {"r²SCAN": 22.83, "HSE06": 22.88, "PBEsol": 22.38}, "shifts": [{"from": "the substrate's own line", "eV": {"r²SCAN": 0.27, "HSE06": 0.3, "PBEsol": 0.24}, "initial-state_part_in_r²SCAN_eV": 0.17, "final-state_part_in_r²SCAN_eV": 0.1}], "in_r²SCAN": {"bader_charge_without_and_with_the_hole_e": [2.67, 2.79], "correction_for_the_hole's_images_already_included_eV": 3.07}}, {"line": "O 1s", "atom": "O5", "which_is": "surface O bonded to 2 Hf, and to Si of the species", "atoms_like_it_with_itself": 1, "bond_lengths_ang": {"Hf": [2.12, 2.16], "species Si": [1.66]}, "height_over_the_clean_face's_outermost_heavy_atom_ang": -0.1, "binding_energy_eV": {"r²SCAN": 537.56, "HSE06": 537.58, "PBEsol": 537.55}, "shifts": [{"from": "the substrate's own line", "eV": {"r²SCAN": 1.12, "HSE06": 1.1, "PBEsol": 1.03}, "initial-state_part_in_r²SCAN_eV": 0.44, "final-state_part_in_r²SCAN_eV": 0.68}], "in_r²SCAN": {"bader_charge_without_and_with_the_hole_e": [-1.49, -0.88], "correction_for_the_hole's_images_already_included_eV": 3.12}}], "agreement_of_the_functionals": {"shifts_whose_sign_they_agree_on": 5, "shifts_whose_sign_they_disagree_on": 0, "their_mean_span": "0.09 eV, or 11% of the shifts' mean size"}, "clean_face's_top_atoms'_binding_energies_in_r²SCAN_eV": ["Hf bonded to 4 O and 2 F, 1.1 Å deep: 22.73", "O bonded to 2 Hf, 0.2 Å deep: 535.68", "Hf bonded to 5 O and 2 F, 1.4 Å deep: 22.87", "O bonded to 3 Hf, 1.7 Å deep: 536.38", "O bonded to 4 Hf, 2.5 Å deep: 536.84"], "structure": {"about": "In Å, with z along the outward normal. The atoms with lines are numbered, and the rest of the species and the slab's nearest atoms follow.", "cell_ang": [[10.179, 0.0, 0.0], [0.0, 10.368, 0.0], [0.0, 0.0, 24.0]], "atoms": ["Si1 0.00 0.00 0.00", "N2 3.36 -0.82 -0.28", "Si3 3.75 -2.31 0.49", "Hf4 2.55 -0.89 -2.22", "O5 0.87 0.19 -1.40", "Si 3.78 0.63 0.51", "H 4.29 1.65 -0.45", "H 4.83 0.43 1.54", "H 2.60 1.29 1.15", "H 4.03 -3.38 -0.53", "H 4.96 -2.18 1.34", "H 2.64 -2.85 1.32", "H -1.42 -0.30 -0.39", "H 0.50 -1.10 0.84", "H -0.06 1.30 0.71", "O 3.66 0.67 -2.94", "F 4.34 -1.90 -2.53", "Hf 0.36 1.67 -2.84", "F 1.41 -2.42 -1.30", "O 1.95 -2.36 -3.73", "F 4.22 3.28 -2.07", "O 1.40 0.18 -3.97", "Hf -2.65 -0.88 -2.41", "Hf 5.46 1.62 -2.63", "F -0.98 -2.16 -2.00", "F 1.58 2.69 -1.42", "O -3.89 0.26 -1.50", "Hf 5.54 -3.62 -2.73", "F 6.61 2.81 -1.29", "O -1.33 0.54 -3.07", "O 3.77 -4.60 -3.03", "F -3.64 -2.37 -1.31", "O 6.36 -4.93 -1.52", "F -0.93 3.08 -1.93", "O 1.20 -4.97 -1.53", "Hf 0.42 -3.59 -2.73", "Hf 3.01 1.24 -4.94"]}, "run_times": ["the ground state of a slab in VASP, in PBEsol and then r²SCAN and then HSE06, with its answer to a field (117 atoms): 1,917 s on 16 vCPUs (AMD EPYC).", "a core hole of a slab in VASP, in PBEsol and then r²SCAN and then HSE06, 5 runs (117 atoms): 1,115 to 1,544 s each on 16 vCPUs (AMD EPYC, Intel Xeon)."]}